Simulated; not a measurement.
{"formula": "C16H12ClNOS", "space_group": "P-1", "property": "effective masses", "method": {"name": "r²SCAN+rVV10 without spin–orbit coupling or phonons, as the bare bands' conductivity masses, averaged over each edge's carriers at 300 K", "program": "The DFT code and BoltzTraP2 26.3.1"}, "notes": ["A carrier's mass is the harmonic mean over directions.", "The distance to the next band is the least at one k-point, among the states within 0.1 eV of the edge.", "A density-of-states mass gives the effective density of states at 300 K, and can lie under the conductivity mass where a band isn't parabolic.", "Coordinates of k are in the reciprocal axes of the conventional cell.", "The remaining notes are on the crystal's structure and ground state.", "In a crystal of molecules, the gap in r²SCAN+rVV10 was typically 35 to 45% narrower than by G₀W₀ in our tests."], "values": {"electron_mass_mₑ": 8.1, "electron_masses_by_direction_mₑ": {"along [101]": 3.3, "at 14° from [1−1−1]": 22, "at 16° from b": 39}, "electron_density_of_states_mass_mₑ": 9.2, "effective_density_of_conduction_states_at_300_K_per_cm3": 7.1e+20, "conduction_bottom_at": "near k = (0.45, −0.29, 0.07)", "distance_to_the_next_conduction_band_eV": 0.01, "hole_mass_mₑ": 5.2, "hole_masses_by_direction_mₑ": {"at 15° from a": 2.4, "at 16° from the normal to the ab plane": 10, "at 6° from the normal to the ac plane": 18}, "hole_density_of_states_mass_mₑ": 4.5, "effective_density_of_valence_states_at_300_K_per_cm3": 2.4e+20, "valence_top_at": "zone-boundary point k = (0.5, 0, 0)", "distance_to_the_next_valence_band_eV": 0.16}, "structure": {"cell": {"a": 8.363, "b": 8.32, "c": 9.99, "alpha": 102.09, "beta": 95.08, "gamma": 90.2}, "sites": [["C", "2i", 0.0471, 0.1875, 0.4317], ["C", "2i", 0.0434, 0.6439, 0.3152], ["C", "2i", 0.1012, 0.2728, 0.677], ["C", "2i", 0.0969, 0.7299, 0.5614], ["C", "2i", 0.146, 0.1889, 0.5513], ["C", "2i", 0.142, 0.6445, 0.4354], ["C", "2i", 0.2019, 0.9866, 0.9154], ["C", "2i", 0.193, 0.1313, 0.0132], ["C", "2i", 0.2129, 0.5666, 0.1194], ["C", "2i", 0.2935, 0.8587, 0.947], ["C", "2i", 0.2794, 0.1493, 0.1409], ["C", "2i", 0.3669, 0.6372, 0.1932], ["C", "2i", 0.3777, 0.8706, 0.076], ["C", "2i", 0.3696, 0.0192, 0.1706], ["C", "2i", 0.4232, 0.6182, 0.319], ["C", "2i", 0.4664, 0.7252, 0.1104], ["H", "2i", 0.0212, 0.4804, 0.8826], ["H", "2i", 0.0822, 0.1219, 0.3336], ["H", "2i", 0.1377, 0.9743, 0.8146], ["H", "2i", 0.1209, 0.2318, -0.0094], ["H", "2i", 0.177, 0.2755, 0.7713], ["H", "2i", 0.1761, 0.7296, 0.6532], ["H", "2i", 0.2575, 0.1229, 0.5466], ["H", "2i", 0.3011, 0.7448, 0.8719], ["H", "2i", 0.2765, 0.2622, 0.2179], ["H", "2i", 0.4194, 0.2352, 0.8305], ["H", "2i", 0.4915, 0.6418, 0.0152], ["H", "2i", 0.4544, 0.3423, 0.6421], ["O", "2i", 0.207, 0.5146, 0.9932], ["N", "2i", 0.0791, 0.5561, 0.1852], ["S", "2i", 0.3206, 0.5309, 0.4328], ["Cl", "2i", 0.4776, 0.0479, 0.332]], "relaxed_in": "r²SCAN+rVV10", "starting_structure": "a measured one from the Crystallography Open Database"}, "ground_state": {"method": "r²SCAN+rVV10", "program": "dft", "energy_above_hull_meV_per_atom": 241, "magnetic_order": "none"}, "notes_on_the_results": {"notes": ["The conduction band comes within 0.02 eV of its bottom at the zone-boundary point k = (0.5, 0, 0) too.", "The remaining notes are on the crystal's structure and ground state.", "Its volume ends 7% smaller than in the measured structure from which it began. The calculation leaves out thermal and zero-point expansion."], "on_the_method": {"known_error": "We have no test on crystals of molecules or on bands as narrow as its electrons' and holes', whose masses depend strongly on the functional, and whose real carriers often hop as small polarons."}}, "run_times": {"this_property": ["r²SCAN+rVV10 single point with band energies, 6 runs (64 atoms, 18 k-points): from 11 s (bands at 1 k-point) to 92 s (bands at 320 k-points) on 16 vCPUs, summing to 4.7 min.", "BoltzTraP2, band interpolation and Boltzmann transport (64 atoms, 4 bands, 400 irreducible k-points): 4 s on 4 vCPUs (AMD EPYC).", "Together these used 75 vCPU-minutes."]}}